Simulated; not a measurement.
{"formula": "Na6MnSe4", "space_group": "P6_3mc", "property": "Bader charges", "method": {"name": "r²SCAN+rVV10, with Bader's analysis of the density", "program": "our DFT code", "known_error": "In our tests on over 100 crystals, our DFT code's and VASP's mean charges of an element differed by 0.01 e in the median, and by about 0.3 e at most, in perchlorates, where our DFT code's match a calculation with all the electrons."}, "notes": ["A Bader charge is not an oxidation state: in a salt it's usually smaller, and in an alloy it also counts how the atoms share the space.", "Our own script averages the atoms' charges, and gives any maximum of the density on a bond between two like atoms of a non-metal or metalloid to those atoms.", "The remaining notes are on the crystal's structure and ground state.", "Without a U, the gap in r²SCAN+rVV10 of a compound with moments on an open d shell can be several times too narrow.", "r²SCAN+rVV10 can choose the wrong magnetic order, or give one to a crystal that really has none."], "structure": {"cell": {"a": 9.308, "c": 7.144}, "sites": [["Na", "6c", 0.1476, 0.8524, 0], ["Na", "6c", 0.4702, 0.5298, 0.3298], ["Mn", "2b", "1/3", "2/3", 0.7099], ["Se", "2b", "1/3", "2/3", 0.0635], ["Se", "6c", 0.1849, 0.8151, 0.6011]], "relaxed_in": "r²SCAN+rVV10", "starting_structure": "a measured one from the Crystallography Open Database"}, "values": {"mean_charges_e": {"Na": 0.84, "Mn": 1.01, "Se": -1.51}, "mean_basin_volumes_Å3": {"Na": 10.3, "Mn": 14.5, "Se": 47.2}}, "ground_state": {"method": "r²SCAN+rVV10", "program": "our DFT code", "energy_above_hull_meV_per_atom": 0, "magnetic_order": "antiferromagnetic"}, "run_times": {"this_property": ["Our DFT code, r²SCAN+rVV10 single point with Bader charges (44 atoms, 48 k-points, spin-polarised): 3.2 min on 16 vCPUs (AMD EPYC)."]}}